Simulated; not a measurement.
{"formula": "CuTaS3", "space_group": "P2_1/m", "property": "spin–orbit splittings at the band edges", "method": {"name": "r²SCAN with spin–orbit coupling", "program": "dft", "known_error": "In our tests on 11 semiconductors with no atom heavier than tellurium, r²SCAN's split-off energies were typically 5% under the measured ones (in Carrier and Wei, arXiv:cond-mat/0403409), while its gaps are usually too narrow, and its spin splittings have had only one test against measurement (Sakano et al., arXiv:1205.3005)."}, "notes": ["The bands, and so the gap, were made self-consistent with spin–orbit coupling, with no atom moved.", "The crystal has an inversion, which with time reversal keeps every level twofold, so no band's spins are split.", "Coordinates of k are in the reciprocal axes of the conventional cell.", "The remaining notes are on the crystal's structure and ground state.", "r²SCAN+rVV10 puts Cu's and Ag's filled d levels too high, so such a compound's gap is typically 0.6 to 1.1 eV too narrow, and can close."], "caution": "The crystal's structure or ground state is in some doubt; see the notes after the results.", "values": {"r²SCAN_gap_without_the_coupling_eV": 0.34, "r²SCAN_gap_with_the_coupling_eV": 0.34, "valence_top_at": "near k = (0, 0.18, 0.01)", "conduction_bottom_at": "near k = (0.49, 0, 0.34)", "valence_spin_splitting_meV": 0, "valence_spin_splitting_coefficient_α_eV_Å": 0, "conduction_spin_splitting_meV": 0, "conduction_spin_splitting_coefficient_α_eV_Å": 0}, "measured": ["Measured on TaCuS3 (Pnma): band gap 1.24 eV (photoluminescence).", "Measured on TaCuS3 (Pnma): optical gap 1.0 eV (roughly, at an unstated temperature, by diffuse reflectance, on a powder)."], "structure": {"cell": {"a": 5.95, "b": 3.463, "c": 9.872, "beta": 81.16}, "sites": [["Cu", "2e", 0.1353, 0.25, 0.249], ["Ta", "2e", 0.5117, 0.25, 0.6928], ["S", "2e", 0.2744, 0.25, 0.4531], ["S", "2e", 0.7664, 0.25, 0.232], ["S", "2e", 0.6952, 0.25, 0.8771]], "relaxed_in": "r²SCAN+rVV10", "starting_structure": "a calculated one from the Alexandria database"}, "ground_state": {"method": "r²SCAN+rVV10", "program": "dft", "energy_above_hull_meV_per_atom": 59, "magnetic_order": "none"}, "notes_on_the_results": {"notes": ["Without the coupling, neither edge is a threefold level that lies clear of the other bands, so no split-off energy is given.", "The remaining notes are on the crystal's structure and ground state.", "The crystal's relaxation moved far from the starting structure.", "The crystal lies 59 meV per atom above another structure of this formula, a measured one (COD 1539850) in space group Pnma."]}, "run_times": {"this_property": ["r²SCAN single point, 2 runs (10 atoms): 8 s (48 k-points) and 9 s (180 k-points) on 4 vCPUs (AMD EPYC).", "r²SCAN single point with band energies (10 atoms, 126 k-points, bands at 184 k-points): 10 s on 16 vCPUs (AMD EPYC).", "r²SCAN single point with band energies, 2 runs (10 atoms, 126 k-points): 12 s (bands at 10 k-points) and 15 s (bands at 48 k-points) on 4 vCPUs (AMD EPYC).", "r²SCAN+SOC single point with band energies (10 atoms, 80 k-points, with a search for the band edges over many further k-points): 11 s on 16 vCPUs (AMD EPYC).", "Together these used 8.5 vCPU-minutes."]}}